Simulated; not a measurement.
{"formula": "Sn2AsP", "space_group": "Amm2", "property": "electric field gradients and quadrupole couplings", "method": {"name": "r²SCAN", "program": "dft", "known_error": "In our tests on 74 crystals, 83 quadrupole couplings of various elements lay typically 10% from the measured ones, and within 25% four times in five, though small ones can be far off."}, "notes": ["The gradients are for atoms at rest. Vzz is the tensor's principal value of largest size. A coupling is the size of eQVzz/h, for the isotope's tabulated quadrupole moment Q (Stone, IAEA, INDC(NDS)-0833, 2021). A site's number counts its element's sites in the structure's order.", "Spin–orbit coupling is left out, which can move the gradients at and beside Sn. In our tests it moved some heavy elements' by next to nothing, and Bi's in Bi₂Se₃ by over half."], "caution": "Some of these results are doubtful; see the notes after them.", "values": {"sites": {"Sn1": {"Vzz_1e21_V_per_m2": 2.18, "asymmetry": 0.64}, "Sn2": {"Vzz_1e21_V_per_m2": -5.21, "asymmetry": 0.59}, "As": {"Vzz_1e21_V_per_m2": -6.0, "asymmetry": 0.02, "Vzz_axis": "along c (towards a neighbouring Sn)", "isotope": "75As", "quadrupole_coupling_size_MHz": 45.1, "highest_NQR_line_MHz": 22.6}, "P": {"Vzz_1e21_V_per_m2": -1.94, "asymmetry": 0.01}}}, "structure": {"cell": {"a": 5.516, "b": 5.525, "c": 6.216}, "sites": [["Sn", "2a", 0, 0, 0], ["Sn", "2b", 0.5, 0, 0.4815], ["As", "2a", 0, 0, 0.5658], ["P", "2b", 0.5, 0, 0.0613]], "relaxed_in": "r²SCAN", "starting_structure": "a calculated one from the Alexandria database"}, "ground_state": {"method": "r²SCAN", "program": "dft", "energy_above_hull_meV_per_atom": 38, "magnetic_order": "none"}, "notes_on_the_results": {"notes": ["By Löwdin's projections, As's p orbital along the axis of Vzz holds 1.26 electrons, and the two across it 1.17 each on average. These counts move charge from anions to cations, so they compare only between sites with like neighbours, and to about 0.03 electron. In our tests an imbalance of under 0.2 electron followed the gradient poorly.", "At Sn1, Sn2 and P, a coarser mesh of k-points may change the gradient by up to a quarter, or by 0.04 × 10²¹ V/m² where it is small."]}, "run_times": {"this_property": ["r²SCAN single point with electric field gradients, 2 runs (4 atoms): 14 s (4,400 k-points) and 35 s (10,580 k-points) on 16 vCPUs (AMD EPYC).", "r²SCAN single point (4 atoms, 2,304 k-points): 36 s on 4 vCPUs (AMD EPYC).", "Together these used 15 vCPU-minutes."]}}